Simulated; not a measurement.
{"step": "CH3C(O)NCH2* → CH3C(O)NCH* + H*", "face": "Ru(10-15)", "about": "Part of a network of reactions for the thermal atomic layer deposition of Ru on itself. The slab was cut from the crystal at rev-vdW-DF2's lattice (a = 2.711, c = 4.276 Å), and is 7.2 Å thick, with its lowest 50% of atoms held. It has narrow (0001) terraces, between steps of both close-packed sorts. In rev-vdW-DF2's tests of this slab with Cl, CO and an adatom, a finer k-mesh than the energies' moved an energy of adsorption by up to 0.01 eV (0.6%), a wider cell (where the site was the same) by 0.01 eV (0.6%), and more held layers by 0.13 eV (7.0%), where the percentages are of those energies' mean size.", "method": "Plane-wave PAW DFT in our DFT code. rev-vdW-DF2 made the structures and vibrations, from starts that learned potentials proposed, and r²SCAN+rVV10, optB88-vdW and RPBE are single points on those structures. optB88-vdW is close kin to rev-vdW-DF2, so their agreement shows little, and RPBE has no dispersion, so it binds large fragments too weakly. A star marks what is adsorbed. Each fragment is alone in its cell on a clean face, where a film that grows is crowded and rough. Energies are electronic, with no zero-point energy unless they say so. The slab is Ru80, with its lowest 40 atoms held, in a cell of 1.35 nm² by 25 Å, with a dipole correction. Its k-mesh is 2×2 shifted for structures and 3×3 for energies, which are extrapolated from a Gaussian smearing of 0.2 eV. Each energy had a search for lower electronic states. rev-vdW-DF2's also tested for a magnet, and the other methods have spin only where it found one. Wavenumbers are with the slab held still, so by the reduced mass the stretch of a bond to one of its atoms is too low, by up to about half where that atom is much the lighter. Reactants and products are each at their lowest found, and apart, from runs that aren't among those timed here. Free molecules and solids were relaxed in rev-vdW-DF2 too, in cells and meshes of their own, and each method has one cutoff for them and the slab. Atoms count as bonded within 1.22 times the sum of their covalent radii plus 0.1 Å, and hollows of different stacking aren't told apart.", "search": "The learned potential PET-MAD began 18 scans and 40 guesses with the bonds half made, and refined the lowest, which it also tried at 24 other places. Another learned potential climbed from 32 copies of the lowest tops. DFT tried 3 of the lowest paths, and a lower one may exist. Moves between sites and conformers are taken to be faster than the step. One calculator jumped between all these structures, which is the likely cause of any warning on its trajectory's energy.", "known_errors": ["Against 15 barriers of small molecules on Ru, Rh, Ir and NiAl, derived from measurements (three are those of functionals that match molecular beams, one of them RPBE), the mean absolute error was 0.41 eV (46% of the mean size) in rev-vdW-DF2, 0.50 (55%) in r²SCAN+rVV10, 0.35 (39%) in optB88-vdW and 0.16 (18%) in RPBE. On average rev-vdW-DF2 put the 7 from the gas 0.56 eV (77%) too low, the 5 splittings on the surface 0.29 eV (31%) too low and the 3 recombinations 0.28 eV (22%) too high. In rev-vdW-DF2, 29 differences between them of over 0.2 eV (0.87 on average) were 58% off, and 86% had the right sign. So rev-vdW-DF2 missed our pass mark (0.2 eV and 25%, with differences under 50% off and 85% right in sign). RPBE met it. Trends between faces are barely tested. No measured case had a halogen, a precursor or a large ligand, or was on Mo or a silicide.", "A random 162 steps were searched again on PET-MAD alone, about three times as hard and from another seed. In rev-vdW-DF2 its top was over 0.1 eV lower (about 14% of a typical barrier) in 24, and that much higher in 11. Only 10 of the lower ones were converged saddles that lead to the products, and those were at most 0.5 eV lower.", "As a test of the program alone, VASP made r²SCAN+rVV10 single points on the same structures for 1099 steps of smaller fragments without spin. Its barriers differed from our DFT code's by a mean 0.004 eV (0.6% of their mean size), and by at most 0.03."], "outcome": "The top is a saddle that was converged on DFT's forces, with a negative curvature along its mode. DFT relaxations from its two sides gave the structures before and after it. Those could stop at 0.05 eV/Å, so either may be a shelf and no true minimum.", "top_above_the_reactants_eV": {"rev-vdW-DF2": 0.52, "r²SCAN+rVV10": 0.53, "optB88-vdW": 0.58, "RPBE": 0.72, "range": "0.20 eV, 34% of their mean size (0.06 eV without RPBE)"}, "top_above_the_free_molecule_eV": {"rev-vdW-DF2": -2.71, "r²SCAN+rVV10": -3.06, "optB88-vdW": -2.62, "RPBE": -1.38, "range": "1.68 eV, 69% of their mean size (0.44 eV without RPBE)", "signs": "agree"}, "reaction_energy_eV": {"rev-vdW-DF2": -0.01, "r²SCAN+rVV10": -0.03, "optB88-vdW": 0.04, "RPBE": 0.19, "range": "0.22 eV, of values near zero (0.07 eV without RPBE)", "signs": "too near zero to tell"}, "rates": {"about": "By transition-state theory, at kT/h over the highest in free energy of the top and the two sides, with no tunnelling, diffusion or count of equivalent paths. Where two fragments meet, a constant is per site, and is to be multiplied by both coverages. The adsorbate's atoms vibrate harmonically on a rigid slab, with imaginary modes and those under 50 cm⁻¹ raised to that, which understates the entropy of what is loosely bound.", "°C": [200, 300, 400], "forward": {"rev-vdW-DF2_zero_point_change_to_the_top_eV": -0.14, "rev-vdW-DF2_prefactor_over_the_top_at_300_°C_per_s": "2.3e+12", "log10_rate_constant_per_s": {"rev-vdW-DF2": [8.3, 9.0, 9.6], "r²SCAN+rVV10": [8.2, 9.0, 9.5], "optB88-vdW": [7.6, 8.5, 9.1], "RPBE": [6.1, 7.2, 8.0], "range": [2.2, 1.8, 1.6], "range_without_RPBE": [0.7, 0.5, 0.5]}}, "backward": {"rev-vdW-DF2_zero_point_change_to_the_top_eV": 0.0, "rev-vdW-DF2_prefactor_over_the_top_at_300_°C_per_s": "6.9e+12", "log10_rate_constant_per_s": {"rev-vdW-DF2": [7.1, 8.1, 8.9], "r²SCAN+rVV10": [6.9, 7.9, 8.7], "optB88-vdW": [7.0, 8.0, 8.8], "RPBE": [7.0, 8.1, 8.8], "range": [0.2, 0.2, 0.2], "range_without_RPBE": [0.2, 0.2, 0.2]}}, "from_the_gas": {"about": "Of an ideal gas that is trapped at every collision, and then either leaves or takes this step, on 15 sites a nm².", "collisions_per_site_and_s_at_10_Pa": [9600.0, 8700.0, 8000.0], "log10_chance_per_collision": {"rev-vdW-DF2": [0.0, 0.0, 0.0], "r²SCAN+rVV10": [0.0, 0.0, 0.0], "optB88-vdW": [0.0, 0.0, 0.0], "RPBE": [0.0, 0.0, 0.0], "range": [0.0, 0.0, 0.0], "range_without_RPBE": [0.0, 0.0, 0.0]}}}, "in_rev-vdW-DF2": {"apart": {"CH3C(O)NCH2*": "C to 1 Ru; N to 1 Ru; O to 1 Ru", "CH3C(O)NCH*": "C to 2 Ru; N to 1 Ru; O to 1 Ru", "H*": "H to 2 Ru"}, "along_the_path": {"before": {"eV_against_the_top_on_the_structures_mesh": -0.27, "parting_C1–H2_Å": 1.16, "bonded": "C to 2 Ru; N to 1 Ru; O to 1 Ru"}, "top": {"eV_against_the_top_on_the_structures_mesh": 0.0, "parting_C1–H2_Å": 1.61, "bonded": "C to 2 Ru; H to 1 Ru; N to 1 Ru; O to 1 Ru"}, "after": {"eV_against_the_top_on_the_structures_mesh": -0.58, "parting_C1–H2_Å": 2.92, "bonded": "C to 2 Ru; H to 2 Ru; N to 1 Ru; O to 1 Ru"}}, "at_the_top": {"bonds_to_the_slab_Å": {"C1–Ru(s)": [2.12, 2.19], "H2–Ru(s)": [1.68], "N4–Ru(s)": [2.06], "O10–Ru(s)": [2.05]}, "own_bonds_Å": {"C1–N4": 1.41, "N4–C5": 1.33, "C5–C6": 1.51, "C5–O10": 1.28}, "bader_charge_e": -0.82, "bader_charges_e": {"C1": 0.1, "N4": -1.15, "C5": 1.28, "C6": 0.02, "O10": -1.12}, "work_function_eV": {"clean": 4.87, "with_it": 4.4}, "d_band_centre_of_the_bonded_atoms_when_clean_eV": -1.39, "largest_move_of_a_slab_atom_Å": 0.11, "wavenumbers_cm-1": "806i 29 121 148 182 213 219 279 331 496 519 544 574 622 835 903 997 1002 1109 1171 1341 1362 1373 1427 1437 1768 2930 2946 3002 3065", "structure_Å": "C1 0.00 0.00 1.37; H2 -0.34 -1.56 1.57; H3 -0.33 0.19 2.41; N4 1.38 0.12 1.12; C5 2.38 0.21 2.00; C6 2.08 0.17 3.47; H7 3.02 0.18 4.03; H8 1.51 -0.73 3.73; H9 1.48 1.04 3.77; O10 3.61 0.35 1.66; Ru(s) -1.01 1.17 -0.08; Ru(s) -0.72 -1.49 -0.07; Ru(s) 1.27 0.09 -0.93; Ru(s) 4.90 0.49 0.07"}}, "notes": ["No barrier was sought between the gas and its adsorbed state."], "run_times": ["a search for a fragment's poses with the learned potential PET-MAD (90 atoms): 1,081 s on 16 vCPUs (Intel Xeon).", "a search for a step's saddles with the learned potential PET-MAD (90 atoms): 451 s on 16 vCPUs (AMD EPYC).", "rev-vdW-DF2 search for a saddle and its ends in our DFT code, with the learned potential PET-MAD choosing the steps (90 atoms): 2,655 s on 16 vCPUs (Intel Xeon).", "rev-vdW-DF2 relaxation of a slab in our DFT code (80 atoms): 45 s on 16 vCPUs (AMD EPYC).", "rev-vdW-DF2 single point on a slab in our DFT code, with a search for lower electronic states, 3 runs (80 to 90 atoms): 31 to 1,483 s each on 16 vCPUs (AMD EPYC, Intel Xeon).", "r²SCAN+rVV10 single point on a slab in our DFT code, with a search for lower electronic states, 2 runs (80 to 90 atoms): 170 to 435 s each on 16 vCPUs (AMD EPYC, Intel Xeon).", "optB88-vdW single point on a slab in our DFT code, with a search for lower electronic states, 2 runs (80 to 90 atoms): 45 to 343 s each on 16 vCPUs (AMD EPYC, Intel Xeon).", "RPBE single point on a slab in our DFT code, with a search for lower electronic states, 2 runs (80 to 90 atoms): 39 to 51 s each on 16 vCPUs (AMD EPYC).", "searches for saddles and their ends with a learned potential, and not DFT (90 atoms): 18 s on one shared H100.", "rev-vdW-DF2 force constants of an adsorbate by finite differences in our DFT code, 2 runs (90 atoms): 789 to 1,524 s each on 16 vCPUs (AMD EPYC, Intel Xeon)."]}